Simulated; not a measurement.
{"step": "CH3C(C)CH3* → CH3C(C)CH2* + H*", "face": "Rh(111)", "about": "Part of a network of reactions for the thermal atomic layer deposition of Rh on itself. The slab was cut from the crystal at rev-vdW-DF2's lattice (a = 3.811 Å), and is 6.6 Å thick, with its lowest 50% of atoms held. In rev-vdW-DF2's tests of this slab with Cl, CO and an adatom, a finer k-mesh than the energies' moved an energy of adsorption by up to 0.01 eV (0.6%), a wider cell (where the site was the same) by 0.04 eV (2.1%), and more held layers by 0.06 eV (3.0%), where the percentages are of those energies' mean size. The clean slab has no moment in rev-vdW-DF2, but r²SCAN+rVV10 has a magnetic state that is 3 meV an atom lower, which isn't used.", "method": "Plane-wave PAW DFT in our DFT code. rev-vdW-DF2 made the structures and vibrations, from starts that learned potentials proposed, and r²SCAN+rVV10, optB88-vdW and RPBE are single points on those structures. optB88-vdW is close kin to rev-vdW-DF2, so their agreement shows little, and RPBE has no dispersion, so it binds large fragments too weakly. A star marks what is adsorbed. Each fragment is alone in its cell on a clean face, where a film that grows is crowded and rough. Energies are electronic, with no zero-point energy unless they say so. The slab is Rh64, with its lowest 32 atoms held, in a cell of 1.01 nm² by 25 Å, with a dipole correction. Its k-mesh is 2×2 shifted for structures and 3×3 shifted for energies, which are extrapolated from a Gaussian smearing of 0.2 eV. Each energy had a search for lower electronic states. rev-vdW-DF2's also tested for a magnet, and the other methods have spin only where it found one. Wavenumbers are with the slab held still, so by the reduced mass the stretch of a bond to one of its atoms is too low, by up to about half where that atom is much the lighter. Reactants and products are each at their lowest found, and apart, from runs that aren't among those timed here. Atoms count as bonded within 1.22 times the sum of their covalent radii plus 0.1 Å, and hollows of different stacking aren't told apart.", "search": "The learned potential PET-MAD began 18 scans and 40 guesses with the bonds half made, and refined the lowest, which it also tried at 24 other places. Another learned potential climbed from 32 copies of the lowest tops. DFT tried 2 of the lowest paths, and a lower one may exist. Moves between sites and conformers are taken to be faster than the step. One calculator jumped between all these structures, which is the likely cause of any warning on its trajectory's energy.", "known_errors": ["Against 15 barriers of small molecules on Ru, Rh, Ir and NiAl, derived from measurements (three are those of functionals that match molecular beams, one of them RPBE), the mean absolute error was 0.41 eV (46% of the mean size) in rev-vdW-DF2, 0.50 (55%) in r²SCAN+rVV10, 0.35 (39%) in optB88-vdW and 0.16 (18%) in RPBE. On average rev-vdW-DF2 put the 7 from the gas 0.56 eV (77%) too low, the 5 splittings on the surface 0.29 eV (31%) too low and the 3 recombinations 0.28 eV (22%) too high. In rev-vdW-DF2, 29 differences between them of over 0.2 eV (0.87 on average) were 58% off, and 86% had the right sign. So rev-vdW-DF2 missed our pass mark (0.2 eV and 25%, with differences under 50% off and 85% right in sign). RPBE met it. Trends between faces are barely tested. No measured case had a halogen, a precursor or a large ligand, or was on Mo or a silicide.", "A random 162 steps were searched again on PET-MAD alone, about three times as hard and from another seed. In rev-vdW-DF2 its top was over 0.1 eV lower (about 14% of a typical barrier) in 24, and that much higher in 11. Only 10 of the lower ones were converged saddles that lead to the products, and those were at most 0.5 eV lower.", "As a test of the program alone, VASP made r²SCAN+rVV10 single points on the same structures for 1099 steps of smaller fragments without spin. Its barriers differed from our DFT code's by a mean 0.004 eV (0.6% of their mean size), and by at most 0.03."], "outcome": "The top is a saddle that was converged on DFT's forces, with a negative curvature along its mode. DFT relaxations from its two sides gave the structures before and after it. Those could stop at 0.05 eV/Å, so either may be a shelf and no true minimum.", "top_above_the_reactants_eV": {"rev-vdW-DF2": 0.7, "r²SCAN+rVV10": 0.69, "optB88-vdW": 0.8, "RPBE": 0.86, "range": "0.17 eV, 22% of their mean size (0.11 eV without RPBE)"}, "reaction_energy_eV": {"rev-vdW-DF2": 0.03, "r²SCAN+rVV10": -0.02, "optB88-vdW": 0.11, "RPBE": 0.2, "range": "0.22 eV, of values near zero (0.13 eV without RPBE)", "signs": "too near zero to tell"}, "rates": {"about": "By transition-state theory, at kT/h over the highest in free energy of the top and the two sides, with no tunnelling, diffusion or count of equivalent paths. Where two fragments meet, a constant is per site, and is to be multiplied by both coverages. The adsorbate's atoms vibrate harmonically on a rigid slab, with imaginary modes and those under 50 cm⁻¹ raised to that, which understates the entropy of what is loosely bound.", "°C": [200, 300, 400], "forward": {"rev-vdW-DF2_zero_point_change_to_the_top_eV": -0.14, "rev-vdW-DF2_prefactor_over_the_top_at_300_°C_per_s": "3.3e+12", "log10_rate_constant_per_s": {"rev-vdW-DF2": [6.5, 7.6, 8.4], "r²SCAN+rVV10": [6.7, 7.7, 8.5], "optB88-vdW": [5.5, 6.8, 7.7], "RPBE": [4.8, 6.2, 7.2], "range": [1.9, 1.5, 1.3], "range_without_RPBE": [1.2, 0.9, 0.8]}}, "backward": {"rev-vdW-DF2_zero_point_change_to_the_top_eV": 0.0, "rev-vdW-DF2_prefactor_over_the_top_at_300_°C_per_s": "1.4e+13", "log10_rate_constant_per_s": {"rev-vdW-DF2": [5.9, 7.2, 8.1], "r²SCAN+rVV10": [5.5, 6.9, 7.9], "optB88-vdW": [5.8, 7.1, 8.1], "RPBE": [6.1, 7.4, 8.3], "range": [0.6, 0.5, 0.4], "range_without_RPBE": [0.4, 0.3, 0.2]}}}, "in_rev-vdW-DF2": {"apart": {"CH3C(C)CH3*": "C to 3 Rh; C to 1 Rh", "CH3C(C)CH2*": "C to 3 Rh; C to 1 Rh (×2)", "H*": "H to 3 Rh"}, "along_the_path": {"before": {"eV_against_the_top_on_the_structures_mesh": -0.69, "parting_C3–H5_Å": 1.1, "bonded": "C to 3 Rh; C to 1 Rh"}, "top": {"eV_against_the_top_on_the_structures_mesh": 0.0, "parting_C3–H5_Å": 1.54, "bonded": "C to 3 Rh; C to 1 Rh (×2); H to 1 Rh"}, "after": {"eV_against_the_top_on_the_structures_mesh": -0.67, "parting_C3–H5_Å": 2.69, "bonded": "C to 3 Rh; C to 1 Rh (×2); H to 3 Rh"}}, "at_the_top": {"bonds_to_the_slab_Å": {"C1–Rh(s)": [1.96, 1.98, 2.04], "C2–Rh(s)": [2.21], "C3–Rh(s)": [2.27], "H5–Rh(s)": [1.61]}, "own_bonds_Å": {"C1–C2": 1.43, "C2–C3": 1.5, "C2–C7": 1.51}, "bader_charge_e": -0.26, "bader_charges_e": {"C1": -0.35, "C2": -0.03, "C3": -0.1, "C7": 0.03}, "work_function_eV": {"clean": 5.43, "with_it": 4.7}, "d_band_centre_of_the_bonded_atoms_when_clean_eV": -1.77, "largest_move_of_a_slab_atom_Å": 0.2, "wavenumbers_cm-1": "869i 116 125 194 217 248 291 345 394 507 544 601 719 830 956 986 1044 1116 1161 1299 1346 1385 1418 1423 1915 2913 2949 2977 3011 3017", "structure_Å": "C1 0.00 0.00 1.24; C2 -1.11 -0.22 2.12; C3 -2.06 0.91 2.32; H4 -2.77 0.69 3.14; H5 -3.41 1.06 1.58; H6 -1.59 1.89 2.50; C7 -1.12 -1.34 3.14; H8 -2.13 -1.77 3.23; H9 -0.83 -0.94 4.13; H10 -0.41 -2.13 2.87; Rh(s) -1.37 -0.91 0.04; Rh(s) 1.40 -0.88 0.14; Rh(s) 0.06 1.54 0.03; Rh(s) -2.66 1.44 0.20"}}, "run_times": ["a search for a fragment's poses with the learned potential PET-MAD (74 atoms): 444 s on 16 vCPUs (AMD EPYC).", "a search for a step's saddles with the learned potential PET-MAD (74 atoms): 778 s on 16 vCPUs (AMD EPYC).", "rev-vdW-DF2 search for a saddle and its ends in our DFT code, with the learned potential PET-MAD choosing the steps (74 atoms): 926 s on 16 vCPUs (AMD EPYC).", "rev-vdW-DF2 relaxation of a slab in our DFT code (64 atoms): 27 s on 16 vCPUs (AMD EPYC).", "rev-vdW-DF2 single point on a slab in our DFT code, with a search for lower electronic states, 3 runs (64 to 74 atoms): 18 to 445 s each on 16 vCPUs (AMD EPYC).", "r²SCAN+rVV10 single point on a slab in our DFT code, with a search for lower electronic states, 2 runs (64 to 74 atoms): 101 to 206 s each on 16 vCPUs (AMD EPYC).", "optB88-vdW single point on a slab in our DFT code, with a search for lower electronic states, 2 runs (64 to 74 atoms): 40 to 78 s each on 16 vCPUs (AMD EPYC).", "RPBE single point on a slab in our DFT code, with a search for lower electronic states, 2 runs (64 to 74 atoms): 29 to 61 s each on 16 vCPUs (AMD EPYC).", "searches for saddles and their ends with a learned potential, and not DFT (74 atoms): 18 s on one shared H100.", "rev-vdW-DF2 force constants of an adsorbate by finite differences in our DFT code, 2 runs (74 atoms): 481 to 545 s each on 16 vCPUs (AMD EPYC)."]}